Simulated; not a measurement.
{"formula": "LiLa2Ir4Ge3", "space_group": "P-4m2", "property": "electric field gradients and quadrupole couplings", "method": {"name": "r²SCAN", "program": "dft", "known_error": "These runs use's own PAW data, which differ from the ground state's."}, "notes": ["The gradients are for atoms at rest. Vzz is the tensor's principal value of largest size. A coupling is the size of eQVzz/h, for the isotope's tabulated quadrupole moment Q (Stone, IAEA, INDC(NDS)-0833, 2021). A site's number counts its element's sites in the structure's order.", "Spin–orbit coupling is left out, which can move the gradients at and beside Ir. In our tests it moved some heavy elements' by next to nothing, and Bi's in Bi₂Se₃ by over half."], "caution": "Some of these results are doubtful; see the notes after them.", "values": {"sites": {"Li": {"Vzz_1e21_V_per_m2": 0.04, "asymmetry": 0.0, "isotope": "7Li", "quadrupole_coupling_size_MHz": 0.043, "highest_NQR_line_MHz": 0.022}, "La": {"Vzz_1e21_V_per_m2": -7.24, "asymmetry": 0.25, "isotope": "139La", "quadrupole_coupling_size_MHz": 36.1, "highest_NQR_line_MHz": 7.68}, "Ir1": {"Vzz_1e21_V_per_m2": 11.8, "asymmetry": 0.0, "Vzz_axis": "along c", "isotope": "191Ir", "quadrupole_coupling_size_MHz": 233, "highest_NQR_line_MHz": 116}, "Ir2": {"Vzz_1e21_V_per_m2": 9.14, "asymmetry": 0.0, "Vzz_axis": "along c", "isotope": "191Ir", "quadrupole_coupling_size_MHz": 180, "highest_NQR_line_MHz": 90.2}, "Ir3": {"Vzz_1e21_V_per_m2": 36.1, "asymmetry": 0.38, "Vzz_axis": "at right angles to c", "isotope": "191Ir", "quadrupole_coupling_size_MHz": 712, "highest_NQR_line_MHz": 365}, "Ge1": {"Vzz_1e21_V_per_m2": -2.05, "asymmetry": 0.0, "isotope": "73Ge", "quadrupole_coupling_size_MHz": 9.74, "highest_NQR_line_MHz": 1.62}, "Ge2": {"Vzz_1e21_V_per_m2": -4.1, "asymmetry": 0.11, "isotope": "73Ge", "quadrupole_coupling_size_MHz": 19.4, "highest_NQR_line_MHz": 3.23}}}, "structure": {"cell": {"a": 4.175, "c": 10.564}, "sites": [["Li", "1a", 0, 0, 0], ["La", "2g", 0, 0.5, 0.2436], ["Ir", "1c", 0.5, 0.5, 0.5], ["Ir", "1d", 0, 0, 0.5], ["Ir", "2g", 0, 0.5, 0.8614], ["Ge", "1b", 0.5, 0.5, 0], ["Ge", "2g", 0, 0.5, 0.626]], "relaxed_in": "r²SCAN", "starting_structure": "a calculated one from the Alexandria database"}, "ground_state": {"method": "r²SCAN", "program": "dft", "energy_above_hull_meV_per_atom": 0, "magnetic_order": "none"}, "notes_on_the_results": {"notes": ["By Löwdin's projections in the DFT code, Ir1's d orbitals hold 8.08 electrons, and dxy + dx²−y² − (dxz + dyz)/2 − dz² is −0.16, with z along the axis of Vzz; Ir2's d orbitals hold 8.07 electrons, and dxy + dx²−y² − (dxz + dyz)/2 − dz² is −0.17, with z along the axis of Vzz; Ir3's d orbitals hold 8.26 electrons, and dxy + dx²−y² − (dxz + dyz)/2 − dz² is −0.20, with z along the axis of Vzz. These counts move charge from anions to cations, so they compare only between sites with like neighbours, and to about 0.03 electron. A positive imbalance makes Vzz more positive, but uneven p orbitals, which aren't counted, often outweigh it.", "The gradient at Ir1, Ir2 and Ir3 is less sure than the known error says.", "At Li, La, Ge1 and Ge2, a coarser mesh of k-points may change the gradient by up to a quarter, or by 0.04 × 10²¹ V/m² where it is small."]}, "run_times": {"this_property": ["r²SCAN single point with electric field gradients (10 atoms, 2,250 k-points): 3.1 min on 4 vCPUs (Intel Xeon).", "r²SCAN single point with electric field gradients on a coarser k-mesh as a check (10 atoms, 968 k-points): 45 s on 4 vCPUs (Intel Xeon).", "r²SCAN single point (10 atoms, 486 k-points): 79 s on 4 vCPUs (Intel Xeon).", "Together these used 21 vCPU-minutes."]}}